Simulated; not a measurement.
{"material": "amorphous SiO₂/largely crystalline HfO₂ with an oxide layer of 50% Ac and 50% P", "family": "dipole layers between amorphous silica and largely crystalline hafnia", "design": {"dopant": "P", "codopant": "Ac", "share": 50}, "added_cations_1e14_per_cm2": {"Ac": 3.63, "P": 3.63}, "method": "Learned potentials made this structure. NEP89 quenched the two films, and PET-MAD relaxed them, and then, with every mass set to 25 u, melted the middle of the stack at 5000 K, held it at 3200 K for 4.5 ps, cooled it to 1400 K in 9 ps and then to 100 K, and relaxed it. r²SCAN at 500 eV (PAW, Γ point, dipole correction) then relaxed it for up to 12 steps, towards 0.12 eV/Å. Atoms tagged 0 stayed where the potentials put them, and those tagged 2 moved as one body. The undoped stacks' and crystalline oxides' values were calculated beforehand in the DFT code, with the same PAW files. A threshold shift is the vacuum step of a blank, which is the same stack with a layer of HfO₂, less this stack's. In trials with P alone, no chain of bonds joined the silica to the hafnia in 3 of 16 cells. The shift of such a cell is that of two separate faces with the oxide between them, and not of a bonded gate stack.", "check_against_measurements": "This method missed its check: for six elements, differences between mean shifts were 0.32 V off, where 0.25 was allowed and predicting no change gives 0.44. That supports a large change's direction, and not its size. The other quantities are unchecked. No measured shift was compared for Ac. No measured shift was compared for P.", "limits": "There is no silicon channel, gate metal or fixed charge, and the layer was put at the interface by hand. The potentials have no explicit long-range electrostatics. PET-MAD's energies favour large dipoles more than r²SCAN's do, so it probably exaggerates differences between layers. The slab's free faces can set its gap. The melt's height is fixed by an assumed volume for each oxide, which the added thickness mostly repeats.", "note": "This is one small glass. Its step scatters from glass to glass by 0.6 to 1.2 V, depending on the layer, so only the mean of many is a prediction. A state's shares are as the DFT code divides it among the atoms, and another division would give other shares.", "zero_of_the_shifts": "The blank only adds HfO₂ to HfO₂, which should shift nothing, yet its vacuum step lies 0.26 ± 0.05 V from that of the stack with no layer, for an unknown cause. So the zero of these shifts is unsure by about that much, and those from the blank were mostly more negative than the measured ones.", "threshold_shift_of_all_cells_V": {"mean": -0.328, "standard_error": 0.091, "cells": 127, "mean_from_the_stack_with_no_layer": -0.067}, "r2SCAN": {"vacuum_step_hafnia_less_silica_eV": -2.845, "slab_gap_eV": 2.568, "highest_filled_state_shares": {"Si": 0.05, "O": 0.9, "Hf": 0.0, "P": 0.0, "Ac": 0.05}, "lowest_empty_state_shares": {"Si": 0.0, "O": 0.39, "Hf": 0.61, "P": 0.0, "Ac": 0.0}, "threshold_shift_V": 0.979, "largest_force_left_eV_per_angstrom": 0.069, "dopants": {"Ac": {"effective_coordination_number": 5.53, "oxygen_bond_angstrom": 2.55, "share_of_its_oxygens_on_Si": 0.38, "share_of_its_oxygens_on_Hf": 0.43}, "P": {"effective_coordination_number": 3.94, "oxygen_bond_angstrom": 1.535, "share_of_its_oxygens_on_Si": 0.31, "share_of_its_oxygens_on_Hf": 0.38}}, "Si_O_Si_bridges": 41, "oxygens_on_one_Si": 14, "O_O_bonds": 0}, "structure_from_the_learned_potentials": {"cell_angstrom": [10.5, 10.5, 30.0], "elements": "Si O O O O Si O Si O O O O O O O O Si O O O O Si Si O Si Si Si Si O O O O O O O O O Si O O O Si Si O O O Si O Si Si Si Si O O Si O O O O O O O Si Si O O Si Si O Si O O O O O O O Hf O O O O O O Hf Hf Hf Hf Hf Hf Hf O O Hf Hf Hf Hf Hf Hf Hf Hf Hf Hf O O O O O Hf O O O Hf O O Hf O O O O O O O O O O O O O Hf O O Hf O O O O O Hf O O O O O O O O O P Ac O O Ac O P O O O P O O Ac O O Ac O P O", "tags": "000001100110010111111111100010001000000110111110011101001001010011111110221112121112121112222121111112212212211121221112221222122211222211122112111111111111111111111111", "positions_angstrom": [[9.438, 1.567, 7.329], [3.667, 6.087, 7.488], [10.252, 8.343, 5.708], [7.912, 2.169, 7.482], [0.241, 3.894, 8.61], [1.683, 7.845, 12.762], [6.134, 7.367, 11.767], [0.986, 3.529, 7.237], [6.335, 0.138, 7.243], [6.82, 4.706, 11.024], [3.898, 0.562, 14.09], [3.45, 8.221, 9.012], [4.907, 9.695, 5.352], [2.428, 8.115, 14.207], [9.073, 8.654, 8.208], [4.267, 0.724, 11.341], [1.137, 2.834, 12.557], [6.403, 9.943, 10.719], [0.385, 2.974, 11.128], [7.976, 7.535, 17.621], [2.243, 6.85, 11.696], [5.694, 5.96, 11.063], [7.042, 8.697, 11.553], [2.008, 4.183, 12.897], [9.989, 1.931, 10.209], [6.342, 1.71, 7.599], [2.511, 9.424, 8.422], [1.383, 8.343, 5.912], [1.342, 9.344, 12.201], [2.467, 2.821, 7.359], [5.47, 8.047, 7.292], [5.261, 2.635, 6.782], [6.472, 2.012, 11.588], [9.355, 0.16, 6.548], [1.267, 4.969, 6.563], [10.402, 2.577, 6.473], [9.43, 6.233, 8.948], [3.481, 10.419, 5.763], [10.253, 1.352, 8.723], [1.846, 10.2, 9.66], [5.258, 6.381, 9.522], [2.72, 5.62, 6.242], [7.46, 9.111, 17.277], [8.538, 2.666, 10.238], [5.805, 1.616, 9.165], [4.203, 2.932, 12.709], [3.684, 1.381, 12.729], [7.583, 8.795, 5.963], [6.082, 9.27, 6.428], [5.722, 0.926, 10.64], [3.469, 4.197, 11.964], [9.276, 7.715, 9.477], [2.229, 6.995, 5.478], [10.17, 0.476, 11.013], [9.071, 9.065, 6.619], [2.196, 9.582, 5.193], [2.045, 1.516, 12.576], [1.453, 8.596, 7.518], [3.56, 4.339, 5.575], [8.257, 8.13, 10.676], [3.37, 10.364, 7.404], [0.184, 8.302, 10.164], [4.518, 7.212, 8.301], [3.714, 2.834, 6.262], [7.423, 9.288, 13.051], [8.606, 0.959, 13.916], [8.291, 9.867, 14.277], [7.473, 3.239, 11.318], [7.72, 9.73, 15.787], [0.721, 9.738, 10.755], [4.552, 5.41, 12.091], [3.457, 1.497, 5.332], [0.255, 9.877, 22.78], [3.759, 2.103, 22.988], [8.968, 3.637, 21.186], [0.298, 0.26, 16.399], [3.95, 0.773, 18.946], [7.258, 0.631, 24.369], [5.583, 3.529, 21.18], [7.254, 9.877, 22.782], [3.318, 3.31, 19.903], [5.855, 9.057, 17.473], [1.911, 5.905, 21.041], [5.506, 7.038, 24.8], [5.174, 2.147, 19.632], [3.757, 0.629, 24.368], [9.034, 7.874, 19.411], [7.402, 10.378, 20.589], [2.11, 3.827, 18.194], [2.006, 8.468, 23.265], [9.007, 3.221, 23.284], [9.005, 4.595, 24.754], [2.008, 1.781, 24.804], [1.886, 7.548, 19.264], [5.507, 8.468, 23.264], [0.336, 10.264, 20.693], [3.535, 10.231, 20.638], [9.118, 2.457, 19.444], [7.207, 4.815, 20.596], [3.761, 5.069, 20.653], [5.459, 7.645, 18.856], [7.256, 5.887, 24.379], [3.756, 5.888, 24.379], [6.739, 8.472, 20.136], [9.006, 7.037, 24.8], [5.505, 9.842, 24.732], [5.542, 6.057, 20.312], [2.004, 4.595, 24.753], [5.508, 3.22, 23.285], [2.913, 5.697, 18.811], [0.002, 2.586, 13.735], [1.91, 8.749, 21.094], [0.256, 5.887, 24.378], [6.438, 4.384, 16.275], [3.754, 4.628, 22.8], [0.257, 0.631, 24.368], [0.304, 8.896, 19.146], [9.14, 0.974, 20.9], [7.171, 1.688, 19.414], [0.255, 4.629, 22.798], [5.506, 4.596, 24.753], [7.257, 4.63, 22.798], [3.848, 8.392, 19.653], [0.257, 2.106, 22.989], [9.009, 9.84, 24.733], [2.005, 7.037, 24.798], [3.882, 4.126, 16.791], [3.757, 7.351, 22.983], [0.255, 7.351, 22.981], [9.007, 8.466, 23.265], [2.437, 8.046, 17.332], [8.654, 6.263, 20.743], [2.008, 3.22, 23.285], [9.007, 1.78, 24.806], [7.256, 7.35, 22.982], [7.258, 2.105, 22.99], [1.975, 0.849, 20.979], [5.17, 6.172, 17.416], [10.493, 5.193, 20.728], [5.509, 1.78, 24.807], [2.007, 9.842, 24.733], [8.2, 4.277, 18.908], [0.063, 6.453, 19.096], [3.752, 9.876, 22.78], [0.214, 7.087, 13.21], [8.554, 6.65, 14.518], [9.677, 8.989, 14.335], [5.456, 0.53, 20.999], [0.344, 1.374, 17.413], [2.593, 10.039, 15.74], [1.774, 1.983, 17.29], [0.149, 0.97, 18.903], [2.52, 6.221, 15.814], [8.562, 3.157, 15.173], [9.841, 7.411, 14.461], [9.078, 8.948, 21.131], [8.227, 9.823, 18.552], [1.026, 4.742, 16.85], [5.307, 4.625, 17.219], [8.333, 3.252, 12.74], [0.515, 3.682, 19.53], [8.922, 5.043, 16.633], [2.956, 4.114, 10.475], [5.568, 3.939, 18.588], [1.221, 5.638, 9.794], [9.732, 2.451, 17.361], [8.956, 2.486, 13.926], [0.154, 7.087, 15.716]]}, "structure_after_r2SCAN": {"cell_angstrom": [10.5, 10.5, 30.0], "elements": "Si O O O O Si O Si O O O O O O O O Si O O O O Si Si O Si Si Si Si O O O O O O O O O Si O O O Si Si O O O Si O Si Si Si Si O O Si O O O O O O O Si Si O O Si Si O Si O O O O O O O Hf O O O O O O Hf Hf Hf Hf Hf Hf Hf O O Hf Hf Hf Hf Hf Hf Hf Hf Hf Hf O O O O O Hf O O O Hf O O Hf O O O O O O O O O O O O O Hf O O Hf O O O O O Hf O O O O O O O O O P Ac O O Ac O P O O O P O O Ac O O Ac O P O", "tags": "000001100110010111111111100010001000000110111110011101001001010011111110221112121112121112222121111112212212211121221112221222122211222211122112111111111111111111111111", "positions_angstrom": [[9.438, 1.567, 7.329], [3.667, 6.087, 7.488], [10.252, 8.343, 5.708], [7.912, 2.169, 7.482], [0.241, 3.894, 8.61], [1.89, 8.008, 12.629], [6.078, 7.376, 11.712], [0.986, 3.529, 7.237], [6.335, 0.138, 7.243], [6.763, 4.692, 10.939], [4.104, 0.668, 14.016], [3.45, 8.221, 9.012], [4.907, 9.695, 5.352], [2.672, 8.28, 14.044], [9.073, 8.654, 8.208], [4.214, 0.816, 11.277], [1.137, 2.91, 12.569], [6.262, 9.92, 10.552], [0.401, 2.997, 11.133], [7.741, 7.558, 17.223], [2.421, 7.006, 11.555], [5.669, 5.961, 11.022], [6.938, 8.711, 11.405], [2.02, 4.272, 12.86], [10.004, 1.996, 10.176], [6.342, 1.71, 7.599], [2.511, 9.424, 8.422], [1.383, 8.343, 5.912], [1.4, 9.466, 12.125], [2.467, 2.821, 7.359], [5.47, 8.047, 7.292], [5.261, 2.635, 6.782], [6.511, 1.971, 11.542], [9.355, 0.16, 6.548], [1.267, 4.969, 6.563], [10.402, 2.577, 6.473], [9.43, 6.233, 8.948], [3.481, 10.419, 5.763], [10.253, 1.352, 8.723], [1.817, 10.227, 9.615], [5.265, 6.37, 9.481], [2.72, 5.62, 6.242], [7.272, 9.142, 16.88], [8.538, 2.7, 10.152], [5.775, 1.673, 9.14], [4.231, 3.01, 12.665], [3.718, 1.466, 12.697], [7.583, 8.795, 5.963], [6.082, 9.27, 6.428], [5.676, 0.945, 10.584], [3.477, 4.24, 11.907], [9.256, 7.711, 9.465], [2.229, 6.995, 5.478], [10.157, 0.534, 10.994], [9.071, 9.065, 6.619], [2.196, 9.582, 5.193], [2.066, 1.612, 12.69], [1.453, 8.596, 7.518], [3.56, 4.339, 5.575], [8.173, 8.131, 10.59], [3.37, 10.364, 7.404], [0.124, 8.341, 10.201], [4.518, 7.212, 8.301], [3.714, 2.834, 6.262], [7.308, 9.377, 12.85], [8.682, 0.978, 13.59], [8.286, 9.928, 13.976], [7.449, 3.244, 11.212], [7.672, 9.802, 15.467], [0.688, 9.795, 10.713], [4.55, 5.445, 12.082], [3.457, 1.497, 5.332], [0.064, 9.906, 22.292], [3.568, 2.132, 22.5], [8.776, 3.625, 20.707], [0.312, 0.181, 16.014], [3.849, 0.687, 18.397], [7.067, 0.659, 23.881], [5.403, 3.535, 20.702], [7.063, 9.905, 22.294], [3.189, 3.267, 19.41], [5.652, 9.102, 17.021], [1.73, 5.858, 20.591], [5.315, 7.066, 24.312], [5.005, 2.148, 19.12], [3.566, 0.658, 23.88], [8.874, 7.858, 18.95], [7.215, 10.416, 20.122], [1.936, 3.836, 17.708], [1.815, 8.497, 22.777], [8.816, 3.25, 22.796], [8.814, 4.624, 24.266], [1.817, 1.809, 24.316], [1.725, 7.527, 18.847], [5.316, 8.496, 22.776], [0.156, 10.258, 20.208], [3.376, 10.246, 20.163], [8.989, 2.442, 18.942], [7.024, 4.79, 20.047], [3.615, 5.039, 20.152], [5.221, 7.67, 18.419], [7.065, 5.916, 23.891], [3.565, 5.916, 23.89], [6.454, 8.559, 19.715], [8.815, 7.065, 24.312], [5.314, 9.87, 24.244], [5.382, 6.08, 19.844], [1.813, 4.624, 24.265], [5.317, 3.248, 22.797], [2.747, 5.668, 18.382], [-0.047, 2.763, 13.734], [1.7, 8.765, 20.653], [0.065, 5.915, 23.89], [6.28, 4.46, 15.833], [3.564, 4.656, 22.311], [0.066, 0.659, 23.88], [0.135, 8.873, 18.688], [8.971, 0.981, 20.432], [7.008, 1.715, 18.932], [0.064, 4.657, 22.31], [5.315, 4.624, 24.265], [7.066, 4.658, 22.31], [3.685, 8.357, 19.388], [0.066, 2.134, 22.501], [8.818, 9.869, 24.245], [1.814, 7.065, 24.31], [3.775, 4.053, 16.436], [3.566, 7.38, 22.495], [0.064, 7.379, 22.493], [8.816, 8.495, 22.777], [2.497, 8.041, 17.08], [8.44, 6.258, 20.247], [1.817, 3.248, 22.796], [8.816, 1.808, 24.318], [7.065, 7.379, 22.494], [7.068, 2.134, 22.502], [1.813, 0.846, 20.485], [4.95, 6.186, 16.987], [10.302, 5.17, 20.23], [5.318, 1.809, 24.319], [1.817, 9.871, 24.245], [8.126, 4.278, 18.423], [-0.104, 6.438, 18.643], [3.561, 9.904, 22.292], [0.497, 7.139, 13.174], [8.687, 6.652, 14.103], [9.645, 9.029, 13.967], [5.25, 0.627, 20.543], [0.288, 1.316, 16.977], [2.934, 10.179, 15.749], [1.721, 1.941, 16.921], [0.019, 0.937, 18.47], [2.476, 6.258, 15.344], [8.285, 3.02, 14.985], [9.919, 7.504, 14.239], [8.882, 8.949, 20.66], [8.032, 9.836, 18.168], [0.909, 4.728, 16.347], [5.172, 4.65, 16.799], [8.372, 3.346, 12.581], [0.376, 3.657, 19.098], [8.83, 5.096, 16.136], [2.979, 4.132, 10.423], [5.499, 4.012, 18.196], [1.267, 5.717, 9.704], [9.708, 2.419, 16.913], [8.904, 2.507, 13.756], [0.057, 7.281, 15.606]]}, "run_times": ["melt and quench of 2 cells with the learned potential PET-MAD, 64 runs (168 atoms): 2,144 to 7,727 s each on 4 vCPUs (AMD EPYC, Intel Xeon).", "r²SCAN relaxation, 127 runs (168 atoms): 392 to 2,006 s each on 16 vCPUs (AMD EPYC, Intel Xeon).", "HSE06 single point, 4 runs (168 atoms): 931 to 1,715 s each on 16 vCPUs (AMD EPYC, Intel Xeon)."]}